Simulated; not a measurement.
{"formula": "LaPdBi2", "space_group": "I4/mmm", "property": "Bader charges", "method": {"name": "r²SCAN+rVV10, with Bader's analysis of the density", "program": "our DFT code", "known_error": "In our tests on over 100 crystals, our DFT code's and VASP's mean charges of an element differed by 0.01 e in the median, and by about 0.3 e at most, in perchlorates, where our DFT code's match a calculation with all the electrons."}, "notes": ["Sites are numbered by element in the order of the structure's list, and are given only where an element's atoms differ by 0.05 e or more.", "A Bader charge is not an oxidation state: in a salt it's usually smaller, and in an alloy it also counts how the atoms share the space.", "Our own script averages the atoms' charges, and gives any maximum of the density on a bond between two like atoms of a non-metal or metalloid to those atoms.", "Electrons between the atoms, as in an electride, count as an atom's unless the density has a maximum there.", "The values leave out spin–orbit coupling."], "values": {"mean_charges_e": {"La": 1.5, "Pd": -0.64, "Bi": -0.43}, "charges_of_unlike_sites_e": {"Bi1": -0.58, "Bi2": -0.28}, "mean_basin_volumes_Å3": {"La": 23.0, "Pd": 20.7, "Bi": 32.2}}, "structure": {"cell": {"a": 4.693, "c": 19.616}, "sites": [["La", "4e", 0, 0, 0.1296], ["Pd", "4d", 0, 0.5, 0.25], ["Bi", "4c", 0, 0.5, 0], ["Bi", "4e", 0, 0, 0.3268]], "relaxed_in": "r²SCAN+rVV10", "starting_structure": "a calculated one from the Alexandria database"}, "ground_state": {"method": "r²SCAN+rVV10", "program": "our DFT code", "energy_above_hull_meV_per_atom": 12, "magnetic_order": "none"}, "notes_on_the_results": {"notes": ["The remaining notes are on the crystal's structure and ground state.", "Another structure of this formula, one built by analogy in space group P4/nmm, lies 7 meV per atom below the crystal."]}, "run_times": {"this_property": ["Our DFT code, r²SCAN+rVV10 single point with Bader charges (8 atoms, 512 k-points): 30 s on 4 vCPUs (Intel Xeon)."]}}